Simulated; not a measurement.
{"formula": "La5Zn2Bi", "space_group": "I4/mcm", "property": "electric field gradients and quadrupole couplings", "method": {"name": "r²SCAN", "program": "dft", "known_error": "These runs use the DFT code's usual PAW data, as the ground state did."}, "notes": ["Spin–orbit coupling is left out, which can move the gradients at and beside Bi. In our tests it moved some heavy elements' by next to nothing, and Bi's in Bi₂Se₃ by over half.", "The gradients are those of the magnetic state, whose order, uneven filling of the orbitals or slight distortion can give a site a gradient or an asymmetry that the structure's symmetry forbids. Where it makes a site's atoms differ, the largest is given. An NQR line leaves out the hyperfine field of that order, which would split it."], "caution": "Some of these results are doubtful; see the notes after them.", "structure": {"cell": {"a": 8.717, "c": 13.255}, "sites": [["La", "4c", 0, 0, 0], ["La", "16l", 0.153, 0.653, 0.1424], ["Zn", "8h", 0.3567, 0.8567, 0], ["Bi", "4a", 0, 0, 0.25]], "relaxed_in": "r²SCAN", "starting_structure": "a calculated one from the Alexandria database"}, "values": {"sites": {"La1": {"Vzz_1e21_V_per_m2": 1.51, "asymmetry": 0.0, "isotope": "139La", "quadrupole_coupling_size_MHz": 7.53, "highest_NQR_line_MHz": 1.61}, "La2": {"Vzz_1e21_V_per_m2": 6.11, "asymmetry": 0.51, "isotope": "139La", "quadrupole_coupling_size_MHz": 30.4, "highest_NQR_line_MHz": 6.35}, "Zn": {"Vzz_1e21_V_per_m2": -3.36, "asymmetry": 0.6, "isotope": "67Zn", "quadrupole_coupling_size_MHz": 9.91, "highest_NQR_line_MHz": 2.8}, "Bi": {"Vzz_1e21_V_per_m2": -32.3, "asymmetry": 0.0, "Vzz_axis": "along c (towards a neighbouring La)", "isotope": "209Bi", "quadrupole_coupling_size_MHz": 330, "highest_NQR_line_MHz": 55.0}}}, "ground_state": {"method": "r²SCAN", "program": "dft", "energy_above_hull_meV_per_atom": 20, "magnetic_order": "ferromagnetic"}, "notes_on_the_results": {"notes": ["The gradients are for atoms at rest. Vzz is the tensor's principal value of largest size. A coupling is the size of eQVzz/h, for the isotope's tabulated quadrupole moment Q (Stone, IAEA, INDC(NDS)-0833, 2021, and for Bi arXiv:2503.19488). A site's number counts its element's sites in the structure's order.", "At La1, La2 and Zn, a coarser mesh of k-points may change the gradient by up to a quarter, or by 0.04 × 10²¹ V/m² where it is small.", "The remaining notes are on the crystal's structure and ground state.", "DFT often gives a metal weak moments that the real one lacks, so this one's may not be real."]}, "run_times": {"this_property": ["r²SCAN single point with electric field gradients (16 atoms, 432 k-points, spin-polarised): 5.0 min on 16 vCPUs (Intel Xeon).", "r²SCAN single point with electric field gradients on a coarser k-mesh as a check (16 atoms, 200 k-points, spin-polarised): 4.1 min on 4 vCPUs (Intel Xeon).", "Together these used 96 vCPU-minutes."]}}